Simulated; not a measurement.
{"formula": "Cu2SiTe4", "space_group": "P-42m", "property": "relaxed structure and formation energy", "method": {"name": "r²SCAN+rVV10", "program": "dft"}, "notes": ["A learned potential took the relaxation's first steps, and DFT finished it. No distortion of lower symmetry was looked for, except any that an order of spins or orbitals brings, so the crystal may be unstable against one.", "The values with spin–orbit coupling rest on a further run, with no atom moved. All the others leave it out.", "The hull is built from a list of measured and predicted phases of these elements, in the same method. Most of those were relaxed by a learned potential and then loosely by DFT, which in a few left the potential's cell as it was.", "In our tests the cohesive energies of 22 transition metals missed by 0.4 eV per atom on average, and a compound carries its elements' errors in proportion.", "The states at the Fermi level are averaged over about 0.1 eV.", "The formation energy is relative to fcc Cu, diamond Si and trigonal Te.", "Our list of phases has no other structure of this formula, so none was compared."], "values": {"formation_energy_eV_per_atom": -0.037, "energy_above_hull_meV_per_atom": 62, "cohesive_energy_eV_per_atom": 3.34, "band_gap_eV": 0.0, "states_at_fermi_level_per_eV_per_atom": 0.65, "unenhanced_sommerfeld_coefficient_mJ_per_K2_per_mol_of_atoms": 1.53, "density_g_per_cm3": 5.84, "volume_Å3_per_atom": 27.05, "magnetic_order": "none", "formation_energy_with_spin_orbit_eV_per_atom": -0.043, "band_gap_with_spin_orbit_eV": 0.0, "states_at_fermi_level_with_spin_orbit_per_eV_per_atom": 0.57, "dimensions_of_bonding": 3, "is_polar": false, "nearest_neighbours_Å": {"Cu–Te": 2.52, "Si–Te": 2.53}, "neighbours": {"Cu": "4 Te at 2.52 Å [CuTe₄ tetrahedron, angles 105 to 112°]", "Si": "4 Te at 2.53 Å [SiTe₄ tetrahedron, angles 105 to 118°]", "Te": "2 Cu at 2.52 Å and 1 Si at 2.53 Å"}, "lowest_mixture_of_other_formulas": [{"formula": "Cu3SiTe4", "space_group": "I-42m", "share_of_atoms": 0.762, "formation_energy_eV_per_atom": -0.115, "structure_is_from": "Alexandria"}, {"formula": "SiTe2", "space_group": "P2_1/c", "share_of_atoms": 0.143, "formation_energy_eV_per_atom": -0.082, "structure_is_by_analogy": true}, {"formula": "Te", "share_of_atoms": 0.095}], "energy_above_that_mixture_meV_per_atom": 62}, "structure": {"cell": {"a": 5.918, "c": 5.407}, "sites": [["Cu", "2e", 0.5, 0, 0], ["Si", "1b", 0.5, 0.5, 0.5], ["Te", "4n", 0.2402, 0.2402, 0.2604]], "relaxed_in": "r²SCAN+rVV10", "before_relaxation": {"source": "a calculated one from the Alexandria database", "space_group": "P-42m", "cell": {"a": 6.035, "c": 5.416}, "sites": [["Cu", "2e", 0.5, 0, 0], ["Si", "1b", 0.5, 0.5, 0.5], ["Te", "4n", 0.2417, 0.2417, 0.26]]}}, "notes_on_the_results": {"notes": ["Through its 4 Te, Cu shares corners with 4 Cu (Cu–Te–Cu 112°) and 4 Si. Through its 4 Te, Si shares corners with 8 Cu.", "No lower state came from starting with parallel or opposed spins."], "on_the_method": {"known_error": "On compounds with a large volume per atom in our tests, it missed measured formation enthalpies by 0.06 eV per atom and volumes by 1.7% on average. Its competing phases and elements may have used any of our builds. Put on one zero, their energies agreed within 0.13 meV per atom in nine of ten, but about one magnetic run in fifty ended in another state."}}, "run_times": {"relaxation_and_ground_state": ["The learned potential PET-MAD, first guess at the structure, which DFT may not use (7 atoms): 19 s on 4 vCPUs (AMD EPYC).", "r²SCAN+rVV10 single point, 9 runs (7 atoms): from 5 s (200 k-points, light settings) to 21 s (180 k-points, spin-polarised, light settings) on 4 vCPUs, summing to 1.9 min.", "r²SCAN+rVV10 single point, 4 runs (14 atoms, spin-polarised, light settings): from 11 s (100 k-points) to 16 s (90 k-points) on 16 vCPUs (Intel Xeon), summing to 53 s.", "r²SCAN+rVV10 relaxation (7 atoms, 200 k-points, 5 steps): 17 s on 16 vCPUs (Intel Xeon).", "r²SCAN+rVV10 single point with band energies (7 atoms, 250 k-points, bands at 115 k-points): 16 s on 16 vCPUs (Intel Xeon).", "r²SCAN+rVV10 single point with density of states (7 atoms, 108 k-points, 864-point k-mesh for the density of states): 14 s on 4 vCPUs (AMD EPYC).", "r²SCAN+rVV10+SOC single point with density of states (7 atoms, 108 k-points, 864-point k-mesh for the density of states): 32 s on 16 vCPUs (Intel Xeon).", "Together these used 41 vCPU-minutes."]}}